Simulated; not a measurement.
{"formula": "CuCd2V2O8", "space_group": "P-1", "property": "Bader charges", "method": {"name": "r²SCAN+U (U = 3 eV on Cu and 1 eV on V), with Bader's analysis of the density", "program": "our DFT code", "known_error": "In our tests on over 100 crystals, our DFT code's and VASP's mean charges of an element differed by 0.01 e in the median, and by about 0.3 e at most, in perchlorates, where our DFT code's match a calculation with all the electrons."}, "notes": ["Sites are numbered by element in the order of the structure's list, and are given only where an element's atoms differ by 0.05 e or more.", "A Bader charge is not an oxidation state: in a salt it's usually smaller, and in an alloy it also counts how the atoms share the space.", "Our own script averages the atoms' charges, and gives any maximum of the density on a bond between two like atoms of a non-metal or metalloid to those atoms.", "The remaining notes are on the crystal's structure and ground state.", "In our tests on ten oxides and oxychlorides of divalent Cu, the gap in r²SCAN with a U missed measured ones by 0.4 eV on average, and was from 1.0 too narrow to 0.4 too wide.", "r²SCAN+U can choose the wrong magnetic order, or give one to a crystal that really has none."], "values": {"mean_charges_e": {"Cu": 1.25, "Cd": 1.42, "V": 2.29, "O": -1.08}, "charges_of_unlike_sites_e": {"O1": -1.05, "O2": -1.11, "O3": -1.1, "O4": -1.08}, "mean_basin_volumes_Å3": {"Cu": 11.9, "Cd": 14.6, "V": 7.2, "O": 14.3}}, "structure": {"cell": {"a": 5.338, "b": 5.355, "c": 6.693, "alpha": 70.6, "beta": 79.09, "gamma": 71.07}, "sites": [["Cu", "1a", 0, 0, 0], ["Cd", "2i", 0.2358, 0.5247, 0.6649], ["V", "2i", 0.3856, 0.1472, 0.2222], ["O", "2i", 0.1924, 0.3676, 0.3586], ["O", "2i", 0.2244, 0.2166, 0.9982], ["O", "2i", 0.2991, 0.8006, 0.8394], ["O", "2i", 0.3919, 0.819, 0.3729]], "relaxed_in": "r²SCAN+U (U = 3 eV on Cu and 1 eV on V)", "starting_structure": "a calculated one from the Open Quantum Materials Database"}, "ground_state": {"method": "r²SCAN+U", "program": "our DFT code", "energy_above_hull_meV_per_atom": 17, "magnetic_order": "antiferromagnetic"}, "run_times": {"this_property": ["Our DFT code, r²SCAN+U single point with Bader charges (26 atoms, 120 k-points, spin-polarised): 93 s on 16 vCPUs (Intel Xeon)."]}}